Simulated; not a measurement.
{"material": "amorphous Al₆₆Zr₃₄ oxide", "nominal_atomic_percent": {"Al": 24.72, "O": 62.55, "Zr": 12.73}, "how_its_cells_were_made": "The learned potential PET-MAD-S 1.6 cooled 6 melts of about 98 atoms (starting temperature 3300 to 4100 K) at 72 to 89 K/ps, with its pressure corrected to DFT's, to 45% of their starting temperature, and then to 300 K in a few ps. VASP, in r²SCAN+rVV10 without spin, then relaxed each glass's atoms and volume at 0 K. Springs kept the hot anions from pairing. So fast a quench leaves more disorder than a real glass has, and the composition may really crystallise or unmix.", "cell": "Number 5 of 6. One cell's values scatter about the glass's.", "atoms_in_the_cell": {"Al": 24, "O": 60, "Zr": 12}, "structure": {"method": "A learned potential's quench, last relaxed in r²SCAN+rVV10 by our DFT code.", "cubic_cell_side_angstrom": 10.215, "positions_angstrom": {"Al": [[0.4, 2.22, 4.15], [2.55, 6.54, 7.77], [8.87, 4.85, 3.53], [1.85, 7.53, 2.45], [4.76, 2.67, 1.12], [6.6, 2.52, 3.6], [4.32, 9.64, 1.91], [7.38, 7.14, 9.16], [8.06, 1.6, 6.26], [0.75, 8.87, 5.03], [7.63, 8.52, 5.92], [5.18, 6.99, 3.33], [2.49, 6.5, 4.87], [1.81, 1.06, 6.96], [4.04, 0.88, 9.39], [6.83, 0.14, 8.41], [5.51, 2.77, 6.42], [8.85, 0.28, 3.58], [7.27, 8.5, 2.6], [9.57, 9.42, 7.78], [9.43, 8.91, 0.16], [4.9, 8.07, 9.74], [4.5, 4.46, 3.88], [2.09, 8.86, 9.85]], "O": [[3.33, 0.67, 7.74], [9.21, 1.47, 4.96], [8.76, 3.28, 10.19], [6.4, 3.31, 0.89], [1.7, 1.91, 5.39], [5.87, 8.25, 6.04], [6.4, 7.56, 0.51], [3.1, 8.1, 8.56], [4.75, 0.88, 0.96], [8.81, 5.57, 5.09], [8.47, 2.57, 7.66], [3.0, 0.01, 2.87], [3.39, 7.34, 3.4], [2.4, 0.43, 10.19], [9.68, 8.4, 6.26], [1.4, 6.18, 6.4], [8.95, 5.33, 1.81], [7.97, 9.06, 4.23], [1.3, 6.06, 1.62], [5.62, 7.14, 8.48], [7.23, 5.31, 9.6], [5.25, 5.81, 4.77], [7.18, 1.23, 9.73], [4.87, 2.73, 3.04], [4.54, 0.38, 5.33], [6.77, 2.32, 5.29], [4.25, 3.25, 5.33], [5.02, 5.42, 2.35], [7.06, 6.81, 3.01], [1.09, 8.7, 1.26], [1.09, 7.41, 4.1], [9.9, 0.79, 0.12], [7.29, 1.12, 2.88], [0.15, 3.92, 3.68], [1.68, 5.84, 9.2], [4.48, 2.67, 9.41], [3.79, 5.23, 7.91], [3.66, 8.44, 0.75], [6.06, 1.63, 7.61], [8.14, 9.13, 8.98], [0.16, 0.77, 7.56], [2.75, 4.9, 3.95], [8.5, 9.43, 1.67], [9.71, 4.77, 8.23], [2.03, 9.55, 6.04], [1.0, 3.61, 0.27], [6.15, 4.22, 7.24], [9.03, 7.15, 10.06], [5.53, 8.78, 2.81], [7.83, 10.12, 6.84], [7.36, 4.0, 3.21], [1.77, 2.73, 8.07], [9.76, 1.63, 2.52], [5.22, 9.67, 8.86], [1.89, 2.22, 2.9], [3.37, 3.79, 1.11], [7.8, 7.03, 7.26], [3.57, 7.16, 6.23], [0.39, 9.95, 3.69], [0.49, 8.79, 9.01]], "Zr": [[9.6, 6.08, 6.72], [9.99, 5.39, 10.19], [8.21, 1.65, 1.12], [6.86, 5.42, 1.45], [1.73, 4.24, 2.28], [1.22, 0.57, 1.78], [4.08, 9.19, 6.7], [6.89, 3.27, 8.98], [3.41, 1.55, 4.3], [10.13, 2.43, 8.86], [2.79, 4.02, 9.27], [5.46, 6.11, 6.78]]}}, "density": {"method": "The volume that VASP's r²SCAN+rVV10 gave after the learned potential's quench.", "known_error": "It was 4% from the measured density (root mean square) in 45 oxide glasses and dense films.", "g_per_cm3": 4.21}, "thermal_conductivity": {"method": "Calculated by the harmonic theory of Allen and Feldman, in r²SCAN+rVV10 without spin, by our plane-wave PAW DFT code. That relaxed the cell's atoms again at its volume, to 0.003 eV/Å, and found its force constants by perturbation theory, at 500 eV and Γ. They were interpolated to 4×4×4 wavevectors, with the long-ranged forces of the Born charges. A mode's diffusivity sums its couplings to the others by the heat flux, and we gave that sum's delta function a Gaussian's standard deviation of 1.5 meV, which is four spacings of the lower half of the modes. The modes have Bose–Einstein statistics, and the structure is frozen at every temperature. Anharmonicity, the long free paths of sound waves, any electrons' heat and a film's interfaces are left out.", "known_error": "It usually reads low, and it failed its check on films. For about 55 bulk oxide glasses at room temperature, it gave a median 0.8 of the measured value, and 0.65 to 1.1 for eight in ten. About a quarter of those were measured as diffusivities, which we multiplied by our own heat capacities. For 19 oxide and nitride films the median was 0.8 too, but that range was 0.5 to 1.6, and it predicted the changes between one laboratory's films no better than assuming none. In–Zn and In–Ga–Zn oxides read 0.45 to 0.75, and no oxide of Hf or Zr could be checked. Other temperatures are nearly unchecked, and the cold values can be much lower still, as Si₃N₄'s was at 100 K.", "at_300_k_w_per_m_k": 1.26, "along_x_y_and_z_at_300_k_w_per_m_k": [1.27, 1.12, 1.38], "by_temperature_w_per_m_k": {"100 K": 0.5, "150 K": 0.774, "200 K": 0.987, "250 K": 1.14, "300 K": 1.26, "400 K": 1.4, "500 K": 1.49, "600 K": 1.54}}, "dielectric_response": {"method": "Perturbation theory in r²SCAN+rVV10 by our DFT code, on a shifted 2×2×2 mesh, with the ions' part from the harmonic modes at Γ. One soft mode can dominate that part in a cell.", "known_error": "These weren't themselves checked against measurements. In 356 oxide cells both constants were a median 2% above those of a method in VASP, whose static constant erred by about 25% against measured oxides. That one was 1.6 to 1.8 times too high for five of nine films with much La or Zr, and only 0.4 to 0.6 of the four highest measured constants, those of Nb₂O₅, SrTa₂O₆, LaLuO₃ and a bismuth borate.", "electronic_dielectric_constant": 3.57, "static_dielectric_constant": 13.9, "mean_born_charges_e": {"Al": 2.96, "O": -2.13, "Zr": 4.72}}, "run_times": ["r²SCAN+rVV10 relaxation, perturbation theory with a field and Allen–Feldman sums in our DFT code (96 atoms): 321 s on 16 vCPUs (AMD EPYC)."]}